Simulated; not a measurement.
{"material": "Na(110) on ZrO₂(101) (tetragonal zirconia structure)", "family": "metal films on oxides and halides", "design": {"metal": "Na(110)", "substrate": "t-ZrO2(101)"}, "interface": "Na(110) on ZrO₂(101) (tetragonal zirconia structure)", "metal_structure": "bcc", "model": "A clean film on a clean face, at 0 K. It is strained to a common cell with at least six of its atoms to a layer, and never to a smaller one or a multiple of that, even where the two lattices match, so it usually meets the face at many different sites. The work of adhesion is the work to part them, or twice the metal's surface energy if that is less. The contact angle follows from it by the Young–Dupré equation.", "method": "r²SCAN+rVV10 with PAW at 450 eV, in the DFT code. The learned potential PET-MAD searched for the face's reconstruction and the film's placing, and DFT relaxed the lowest that it found, with the ceramic's lower half held and the film's outer layers rigid. There is no dipole correction. Each material's crystal and surface energy, and an insulator's band edges, were calculated once beforehand, and aren't among this design's timed runs.", "check_against_measurements": {"summary": "The work of adhesion was compared with published wetting, mostly read at second hand (Harding 1970, Ogino 1973, Li 1992, Gladkikh 2015, and others). Nearly all is of liquid drops, whose works were divided by 0.78, the median ratio of the liquids' measured tensions to the calculated surface energies. On 46 pairs, changes were 0.73 J/m² off, against 0.84 for predicting none, but changes of substrate alone were no better than predicting none, and Fe, Co and Ni on silica came out about 1 J/m² too low. So the least change is supported only for a change of metal. A single contact angle, fitted to all pairs, does better, at 0.60. Pairs that reacted in the laboratory were left out, though some are allowed here, such as Ti on MgO. The angle was not scored, and the height and the barrier are unchecked. Three pairs that were found later, on Y₂O₃ and BaTiO₃, were missed by 0.4 to 0.6 J/m², and leave those figures nearly as they are. Only 16 of the listed crystals were compared, so the rest are unchecked, as are films of Sb, Bi and compounds.", "properties": {"work of adhesion": {"bar": "missed, with an error in a change of 0.73 J/m² where at most 0.45 was allowed, and 73% of signs right where 80% were needed", "least_change_taken_as_resolved": "0.8 J/m²"}}, "failed": {"a work of adhesion's change between two substrates": "an error in a change of 0.68 J/m², against a bar of 0.45 and 0.60 for predicting no change"}}, "warnings": ["A barrier below about 1 eV may be no barrier at all, since r²SCAN's Fermi level stops near its own conduction edge, which lies up to 0.8 eV below HSE06's."], "caution": "Some of these results are doubtful; see the notes after them.", "work_of_adhesion_J_per_m2": 0.53, "work_to_part_J_per_m2": 0.53, "work_to_part_before_sides_relax_J_per_m2": 0.8, "work_to_part_by_PET_MAD_J_per_m2": 0.6, "contact_angle_degrees": 0, "metal_surface_energy_J_per_m2": 0.26, "ceramic_surface_energy_mean_of_both_faces_J_per_m2": 1.48, "first_layer_above_highest_ceramic_atom_angstrom": 1.96, "first_layer_to_nearest_ceramic_atom": {"Na–O": {"least_angstrom": 2.28, "mean_angstrom": 2.34}, "Na–Zr": {"least_angstrom": 3.21, "mean_angstrom": 3.6}}, "area_angstrom2": 113.6, "film_principal_strains": [0.0523, -0.0427], "angle_as_laid_between_film_shortest_in_plane_bond_and_face_shortest_repeat_degrees": 33.4, "k_mesh": [4, 2, 1], "electron_barrier_with_HSE06_edges_eV": 0.53, "ceramic_HSE06_gap_on_its_mesh_eV": 5.71, "barrier_range_over_the_middle_atoms_eV": 0.38, "barrier_definition": "The bulk's HSE06 conduction edge, lined up on the electrostatic potential at the slab's middle atoms, less the slab's r²SCAN+rVV10 Fermi level. The range is the span of those atoms' line-ups. That span is between single sites of a thin, relaxed slab, and isn't the mean's error. In 101 test designs the innermost atoms alone moved the mean by at most about 0.25 eV.", "bulk_HSE06_and_r2SCAN_edges_seconds_on_16_CPUs": 43, "structure_relaxed_by_PET_MAD": {"cell_angstrom": [[-6.321, 3.593, 0.0], [-6.321, -14.374, 0.0], [0.0, 0.0, 29.943]], "elements": ["O", "O", "O", "O", "O", "O", "O", "O", "O", "O", "Zr", "Zr", "Zr", "Zr", "Zr", "Zr", "Zr", "Zr", "Zr", "Zr", "O", "O", "O", "O", "O", "O", "O", "O", "O", "O", "O", "O", "O", "O", "O", "O", "O", "O", "O", "O", "Zr", "Zr", "Zr", "Zr", "Zr", "Zr", "Zr", "Zr", "Zr", "Zr", "O", "O", "O", "O", "O", "O", "O", "O", "O", "O", "O", "O", "O", "O", "O", "O", "O", "O", "O", "O", "Zr", "Zr", "Zr", "Zr", "Zr", "Zr", "Zr", "Zr", "Zr", "Zr", "O", "O", "O", "O", "O", "O", "O", "O", "O", "O", "Na", "Na", "Na", "Na", "Na", "Na", "Na", "Na", "Na", "Na", "Na", "Na", "Na", "Na", "Na", "Na", "Na", "Na", "Na", "Na", "Na", "Na", "Na", "Na", "Na", "Na", "Na", "Na", "Na", "Na", "Na", "Na", "Na", "Na", "Na", "Na"], "positions_angstrom": [[-7.342, -8.796, 5.5], [-7.342, -5.202, 5.5], [-7.342, -1.609, 5.5], [-7.342, -12.389, 5.5], [-1.021, -1.609, 5.5], [-10.836, -10.736, 5.751], [-10.836, -7.143, 5.751], [-4.515, -7.143, 5.751], [-4.515, 0.044, 5.751], [-4.515, -3.549, 5.751], [-11.81, -8.908, 6.36], [-5.489, -8.908, 6.36], [-5.489, -5.314, 6.36], [-5.489, 1.873, 6.36], [-5.489, -1.721, 6.36], [-8.568, -10.854, 6.455], [-8.568, -7.261, 6.455], [-8.568, -3.668, 6.455], [-2.247, -0.074, 6.455], [-2.247, -3.668, 6.455], [-9.403, -8.99, 7.049], [-9.403, -5.397, 7.049], [-3.082, -5.397, 7.049], [-9.403, -12.584, 7.049], [-3.082, -1.803, 7.049], [-6.687, -10.671, 7.276], [-6.687, -7.078, 7.276], [-6.687, -3.484, 7.276], [-0.366, 0.109, 7.276], [-6.687, 0.109, 7.276], [-11.578, -8.886, 8.438], [-5.256, -8.886, 8.438], [-5.256, -5.293, 8.438], [-5.256, 1.894, 8.438], [-5.256, -1.7, 8.438], [-8.82, -10.78, 8.737], [-8.82, -7.187, 8.737], [-8.82, -3.594, 8.737], [-2.499, -0.0, 8.737], [-2.499, -3.594, 8.737], [-9.674, -8.984, 9.327], [-9.674, -5.39, 9.327], [-3.353, -5.39, 9.327], [-3.353, 1.797, 9.327], [-3.353, -1.797, 9.327], [-6.514, -10.78, 9.327], [-6.514, -7.187, 9.327], [-6.514, -3.594, 9.327], [-0.192, 0.0, 9.327], [-6.514, -0.0, 9.327], [-7.343, -8.966, 10.048], [-7.398, -5.392, 10.012], [-7.368, -1.816, 10.016], [-7.388, -12.549, 10.079], [-1.041, -1.767, 10.06], [-11.002, -10.667, 10.251], [-10.969, -7.15, 10.296], [-4.612, -7.058, 10.236], [-4.634, 0.074, 10.196], [-4.597, -3.494, 10.23], [-9.487, -9.047, 11.486], [-9.531, -5.277, 11.405], [-3.141, -5.247, 11.444], [-9.633, -12.5, 11.385], [-3.211, -1.667, 11.428], [-6.798, -10.743, 11.971], [-6.646, -7.119, 11.778], [-6.638, -3.632, 11.708], [-0.443, 0.059, 11.926], [-6.745, -0.019, 11.69], [-7.608, -8.844, 12.296], [-7.696, -5.371, 12.232], [-7.547, -1.895, 12.204], [-7.843, -12.546, 12.303], [-1.292, -1.839, 12.233], [-10.826, -10.735, 12.334], [-10.796, -7.162, 12.352], [-4.387, -7.101, 12.289], [-4.472, 0.023, 12.255], [-4.353, -3.536, 12.292], [-11.494, -8.935, 13.202], [-5.182, -8.9, 13.087], [-5.124, -5.325, 13.126], [-5.392, 1.762, 13.074], [-5.353, -1.778, 13.063], [-9.108, -11.111, 13.462], [-8.852, -7.087, 13.169], [-8.758, -3.491, 13.188], [-2.719, 0.228, 13.312], [-2.511, -3.281, 13.3], [-11.76, -9.122, 15.514], [-14.839, -14.028, 15.547], [-17.973, -16.118, 15.428], [-18.124, -19.617, 15.405], [-20.965, -21.209, 15.549], [-16.452, -9.23, 14.992], [-18.143, -12.488, 15.456], [-14.827, -17.872, 15.473], [-14.987, -21.369, 15.461], [-10.166, -10.466, 18.569], [-12.27, -13.181, 18.266], [-14.484, -15.914, 18.522], [-16.496, -18.769, 18.52], [-18.448, -21.642, 18.518], [-14.372, -9.989, 18.266], [-16.503, -12.759, 18.58], [-18.781, -15.441, 18.567], [-20.555, -18.536, 18.603], [-12.285, -10.239, 21.467], [-14.392, -13.034, 21.467], [-16.499, -15.829, 21.467], [-18.606, -18.624, 21.467], [-20.713, -21.418, 21.467], [-16.499, -9.84, 21.467], [-18.606, -12.634, 21.467], [-14.392, -19.023, 21.467], [-16.499, -21.818, 21.467], [-10.178, -10.438, 24.444], [-12.285, -13.233, 24.444], [-14.392, -16.028, 24.444], [-16.499, -18.823, 24.444], [-18.606, -21.618, 24.444], [-14.392, -10.039, 24.444], [-16.499, -12.834, 24.444], [-18.606, -15.629, 24.444], [-20.713, -18.424, 24.444]]}, "structure_relaxed_by_DFT": {"cell_angstrom": [[-6.321, 3.593, 0.0], [-6.321, -14.374, 0.0], [0.0, 0.0, 29.943]], "elements": ["O", "O", "O", "O", "O", "O", "O", "O", "O", "O", "Zr", "Zr", "Zr", "Zr", "Zr", "Zr", "Zr", "Zr", "Zr", "Zr", "O", "O", "O", "O", "O", "O", "O", "O", "O", "O", "O", "O", "O", "O", "O", "O", "O", "O", "O", "O", "Zr", "Zr", "Zr", "Zr", "Zr", "Zr", "Zr", "Zr", "Zr", "Zr", "O", "O", "O", "O", "O", "O", "O", "O", "O", "O", "O", "O", "O", "O", "O", "O", "O", "O", "O", "O", "Zr", "Zr", "Zr", "Zr", "Zr", "Zr", "Zr", "Zr", "Zr", "Zr", "O", "O", "O", "O", "O", "O", "O", "O", "O", "O", "Na", "Na", "Na", "Na", "Na", "Na", "Na", "Na", "Na", "Na", "Na", "Na", "Na", "Na", "Na", "Na", "Na", "Na", "Na", "Na", "Na", "Na", "Na", "Na", "Na", "Na", "Na", "Na", "Na", "Na", "Na", "Na", "Na", "Na", "Na", "Na"], "positions_angstrom": [[-7.342, -8.796, 5.5], [-7.342, -5.202, 5.5], [-7.342, -1.609, 5.5], [-7.342, -12.389, 5.5], [-1.021, -1.609, 5.5], [-10.836, -10.736, 5.751], [-10.836, -7.143, 5.751], [-4.515, -7.143, 5.751], [-4.515, 0.044, 5.751], [-4.515, -3.549, 5.751], [-11.81, -8.908, 6.36], [-5.489, -8.908, 6.36], [-5.489, -5.314, 6.36], [-5.489, 1.873, 6.36], [-5.489, -1.721, 6.36], [-8.568, -10.854, 6.455], [-8.568, -7.261, 6.455], [-8.568, -3.668, 6.455], [-2.247, -0.074, 6.455], [-2.247, -3.668, 6.455], [-9.403, -8.99, 7.049], [-9.403, -5.397, 7.049], [-3.082, -5.397, 7.049], [-9.403, -12.584, 7.049], [-3.082, -1.803, 7.049], [-6.687, -10.671, 7.276], [-6.687, -7.078, 7.276], [-6.687, -3.484, 7.276], [-0.366, 0.109, 7.276], [-6.687, 0.109, 7.276], [-11.578, -8.886, 8.438], [-5.256, -8.886, 8.438], [-5.256, -5.293, 8.438], [-5.256, 1.894, 8.438], [-5.256, -1.7, 8.438], [-8.82, -10.78, 8.737], [-8.82, -7.187, 8.737], [-8.82, -3.594, 8.737], [-2.499, 0.0, 8.737], [-2.499, -3.594, 8.737], [-9.674, -8.984, 9.327], [-9.674, -5.39, 9.327], [-3.353, -5.39, 9.327], [-3.353, 1.797, 9.327], [-3.353, -1.797, 9.327], [-6.514, -10.78, 9.327], [-6.514, -7.187, 9.327], [-6.514, -3.594, 9.327], [-0.192, 0.0, 9.327], [-6.514, 0.0, 9.327], [-7.371, -8.959, 9.916], [-7.395, -5.384, 9.929], [-7.378, -1.805, 9.912], [-7.386, -12.557, 9.972], [-1.048, -1.785, 9.983], [-10.983, -10.7, 10.206], [-10.957, -7.162, 10.253], [-4.62, -7.077, 10.211], [-4.625, 0.068, 10.174], [-4.604, -3.506, 10.214], [-9.486, -9.058, 11.449], [-9.524, -5.294, 11.377], [-3.137, -5.281, 11.407], [-9.577, -12.508, 11.35], [-3.175, -1.673, 11.383], [-6.866, -10.73, 11.808], [-6.728, -7.129, 11.74], [-6.721, -3.605, 11.69], [-0.495, 0.031, 11.769], [-6.77, -0.038, 11.643], [-7.616, -8.853, 12.368], [-7.697, -5.356, 12.303], [-7.595, -1.875, 12.307], [-7.777, -12.552, 12.316], [-1.271, -1.86, 12.219], [-10.803, -10.76, 12.29], [-10.812, -7.179, 12.31], [-4.41, -7.122, 12.263], [-4.438, 0.017, 12.236], [-4.362, -3.543, 12.279], [-11.622, -8.964, 13.057], [-5.268, -8.932, 12.972], [-5.169, -5.324, 13.021], [-5.395, 1.77, 12.964], [-5.295, -1.77, 12.987], [-9.128, -11.077, 13.409], [-8.946, -7.116, 13.145], [-8.865, -3.527, 13.176], [-2.709, 0.232, 13.27], [-2.533, -3.337, 13.231], [-11.898, -9.22, 15.41], [-14.863, -14.021, 15.484], [-18.065, -16.129, 15.326], [-18.187, -19.628, 15.342], [-21.019, -21.2, 15.499], [-16.368, -9.284, 14.99], [-18.207, -12.456, 15.378], [-14.829, -17.861, 15.442], [-15.016, -21.374, 15.408], [-10.178, -10.441, 18.485], [-12.24, -13.17, 18.108], [-14.428, -15.932, 18.445], [-16.507, -18.795, 18.432], [-18.503, -21.662, 18.389], [-14.417, -10.032, 18.116], [-16.526, -12.774, 18.494], [-18.672, -15.51, 18.48], [-20.593, -18.498, 18.517], [-12.28, -10.236, 21.39], [-14.387, -13.03, 21.39], [-16.494, -15.825, 21.39], [-18.602, -18.62, 21.39], [-20.708, -21.415, 21.39], [-16.494, -9.836, 21.39], [-18.602, -12.631, 21.39], [-14.387, -19.02, 21.39], [-16.494, -21.814, 21.39], [-10.173, -10.435, 24.366], [-12.28, -13.23, 24.366], [-14.387, -16.025, 24.366], [-16.494, -18.82, 24.366], [-18.602, -21.615, 24.366], [-14.387, -10.036, 24.366], [-16.494, -12.831, 24.366], [-18.602, -15.626, 24.366], [-20.708, -18.421, 24.366]]}, "notes_on_the_results": {"warnings": ["The first layer's atoms have moved sideways against one another by 1.1 Å in rms, so that layer has turned or rearranged under the rest of the film, and the results are for that structure. In PET-MAD this placing takes 0.60 J/m² to part, against a median of 0.57 for all 16.", "The ceramic's highest atom, from which the height is taken, is one O that stands 0.27 Å higher than the top of the bare face. It needn't have risen alone."]}, "run_times": ["search of a film's placings with PET-MAD (126 atoms): 218 s on 16 vCPUs (AMD EPYC).", "r²SCAN+rVV10 relaxation of a slab, 5 runs (36 to 126 atoms): 27 to 586 s each on 16 vCPUs (AMD EPYC, Intel Xeon).", "r²SCAN+rVV10 levels of a slab (126 atoms): 67 s on 16 vCPUs (AMD EPYC)."]}